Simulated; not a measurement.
{"formula": "ZrMnZn11", "space_group": "C2/m", "property": "orbital make-up of the electronic states", "method": {"name": "r²SCAN, with Löwdin's projections of the states", "program": "our DFT code", "known_error": "In our tests on 61 crystals, our DFT code and VASP agreed within 0.05 eV on a centre and 1 point on a share nine times in ten, but another choice of orbitals often changes a share by 10 to 60% of itself, and typically moves a centre by 0.1 eV, or by 0.3 for an early metal's d and 0.7 for a metal's p."}, "notes": ["Our DFT code projects the states on free atoms' orbitals, made orthogonal by Löwdin's method, and our own script averages over energy, so counts and shares are approximate.", "A shell's centre is the mean energy of the middle 80% of its filled states, over all its element's atoms, and its marks are the means around their 10% and 90% points. Its count includes its share of the bonds, so a formally empty shell has one too.", "In our tests against measurement (in arXiv:1505.05245 and arXiv:2007.11150), r²SCAN put the d states of Zn and Cd 1.6 to 3.2 eV too high.", "Energies are from the Fermi level, and states are counted down to −12 eV, or −17 for Zr 4d and Zn 3d. A shell may have gaps between its marks, so its centre is a mean and needn't be a level. Weight in a distant band can pull a mark far out, and the centre too.", "Densities of states are of both spins, and are converged to about 5%, except beside narrow peaks and in dips. Those at the Fermi level are averaged over about 0.1 eV, so beside a steep edge they take in its tail.", "The remaining notes are on the crystal's structure and ground state.", "r²SCAN can give a metal moments that are too large, or that the real one lacks, and can choose the wrong order."], "caution": "Some of these results are doubtful; see the notes after them.", "values": {"filled_shells": {"Zr 4d": {"electrons_per_atom": 3.8, "centre_eV": -1.94, "lower_mark_eV": -5.9, "upper_mark_eV": -0.5}, "Mn 3d": {"electrons_per_atom": 5.9, "centre_eV": -3.04, "lower_mark_eV": -4.9, "upper_mark_eV": -1.1}, "Zn 3d": {"electrons_per_atom": 10.0, "centre_eV": -7.88, "lower_mark_eV": -8.6, "upper_mark_eV": -7.3}}, "states_at_the_fermi_level_per_eV_per_atom": 0.25, "mean_states_per_eV_per_atom_in_ranges_from_the_fermi_level": {"−1.5 to 0 eV": 0.35, "−0.3 to 0 eV": 0.2, "0 to 0.3 eV": 0.32, "0 to 1.5 eV": 0.37}, "shares_at_the_fermi_level_percent": {"Zr 4d": 28, "Mn 3d": 17, "Zn 3d": 2, "the rest": 53}, "states_at_the_fermi_level_per_eV_per_atom_of_its_element": {"Zr 4d": 0.91, "Mn 3d": 0.54, "Zn 3d": 0.006}}, "structure": {"cell": {"a": 5.15, "b": 12.174, "c": 6.587, "beta": 112.35}, "sites": [["Zr", "2a", 0, 0, 0], ["Mn", "2c", 0, 0, 0.5], ["Zn", "2d", 0, 0.5, 0.5], ["Zn", "4e", 0.25, 0.25, 0], ["Zn", "8j", 0.1067, 0.3932, 0.2127], ["Zn", "8j", 0.1674, 0.1744, 0.3506]], "relaxed_in": "r²SCAN", "starting_structure": "a calculated one from the Alexandria database"}, "ground_state": {"method": "r²SCAN", "program": "our DFT code", "energy_above_hull_meV_per_atom": 23, "magnetic_order": "antiferromagnetic"}, "notes_on_the_results": {"notes": ["Within 1.5 eV of the Fermi level the density of states, per eV and atom and averaged over about 0.1 eV, is highest (0.53) at +0.80 eV. Within 1.5 eV of the Fermi level it is lowest (0.20) at −0.15 eV.", "The rest of the states lies in shells that aren't named, such as most elements' outer s, or in no orbital, as between the atoms. At the Fermi level it is so large that the named shells are a poor description. Most metals' empty p shells aren't projected on, so their neighbours' counts and shares take in part of that weight."]}, "run_times": {"this_property": ["Our DFT code, r²SCAN single point with density of states (26 atoms, 112 k-points, 832-point k-mesh for the density of states, spin-polarised): 5.7 min on 16 vCPUs (AMD EPYC)."]}}